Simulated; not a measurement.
{"material": "amorphous Al₅₁Ge₂₈Zr₂₁ oxide", "family": "optical oxide films and glasses", "design": {"base": "Al", "second": "Zr", "second_percent": 21, "third": "Ge", "third_percent": 28, "fourth": null, "fourth_percent": 0}, "nominal_atomic_percent": {"Al": 18.58, "Ge": 10.2, "O": 63.57, "Zr": 7.65}, "method": "One cell of this glass, which learned potentials quenched from the melt and DFT then relaxed. One cell's values scatter about the glass's. Springs kept the hot anions from pairing. So fast a quench leaves more disorder than a real glass has, and the composition may really crystallise or unmix. VASP then calculated the cells in r²SCAN+rVV10 at one k-point, without spin. A cell counts as relaxed if no force is over 0.15 eV/Å. A learned potential proposes how the ions follow a strain or a field, and directions in which it slides are pinned. That can leave one cell's modulus a fifth too high. The moduli are Voigt's averages, an upper bound. Neighbours are counted within 1.32 times the cation's usual distance to its three nearest anions, and their means are over the cations. The mean bond length averages each kind of bond's median. The formation energy is from the elements' crystals and molecules, whose runs had their own cutoff and k-meshes, with no correction. The electrons' responses are plain r²SCAN's. The spectrum is of independent electrons on a finer mesh, with the empty bands raised by HSE06's shift. Tauc's line is fitted where α is 30,000 to 200,000 per cm, and no gap is given where it ends well below the cells' lowest transitions. The index is at 633 nm, from ε∞ in a finite field, with that spectrum's dispersion.", "check_against_measurements": {"summary": "Against measurements on dense films and bulk glasses of oxides and oxynitrides, this method's mean error, and its root-mean-square error in a change, were: density 1% low and 5% (45 cases); Young's modulus 18% low and 21% (29 cases); index 1% high and 3% (34 cases); dielectric constant κ 3% low and 37% (76 cases); Tauc gap 13% low and 23% (31 cases, and 1 with no value). Over amorphous materials of all sorts, they were 1% high and 2% for 50 bond lengths, and 1% high and 13% for 53 coordination numbers. No formation energy or thermal conductivity was compared.", "properties": {"density": {"bar": "met", "least_change_taken_as_resolved": "12%"}, "Young's modulus": {"bar": "missed, with an error in a change of 21% (23% among films), against a bar of 11% and 64% for predicting no change", "least_change_taken_as_resolved": "26%"}, "refractive index": {"bar": "missed, with an error in a change of 4.1% among films, against a bar of 3.5% and 19% for predicting no change", "least_change_taken_as_resolved": "7%"}, "dielectric constant κ": {"bar": "missed, with an error in a change of 37% (45% among films), against a bar of 15% and 90% for predicting no change", "least_change_taken_as_resolved": "57%"}, "Tauc gap": {"bar": "missed, with an error in a change of 23%, against a bar of 9% and 39% for predicting no change", "least_change_taken_as_resolved": "26%"}, "mean bond length": {"bar": "missed, with an error in a change of 2.7% among films, against a bar of 2% and 22% for predicting no change", "least_change_taken_as_resolved": "4%"}, "mean coordination number": {"bar": "missed, with an error in a change of 13% (15% among films), against a bar of 10% and 69% for predicting no change", "least_change_taken_as_resolved": "17%"}}}, "atoms_in_the_cell": {"Al": 18, "Ge": 10, "O": 63, "Zr": 8}, "density_g_per_cm3": 4.096, "youngs_modulus_gpa": 137.764, "mean_coordination": 5.0, "mean_bond_length_angstrom": 1.894, "formation_energy_ev_per_atom": -2.859, "static_dielectric_constant": 10.013, "refractive_index": 1.815, "tauc_gap_ev": 5.293, "bulk_modulus_gpa": 113.727, "shear_modulus_gpa": 53.063, "electronic_dielectric_constant": 3.22, "hse06_gap_between_levels_at_gamma_ev": 5.048, "failures": [], "structure_from_the_learned_potential": {"cubic_cell_side_angstrom": 10.646, "positions_angstrom": {"Al": [[9.001, 3.429, 4.186], [6.901, 3.761, 8.132], [3.937, 1.059, 4.138], [2.398, 3.618, 8.909], [8.896, 6.775, 9.749], [6.207, 3.532, 2.855], [8.57, 5.861, 2.04], [5.178, 2.336, 10.428], [9.601, 9.816, 9.739], [1.649, 9.775, 3.203], [4.487, 5.027, 7.089], [7.697, 3.884, 0.365], [10.5, 1.505, 3.048], [4.829, 8.012, 8.029], [0.036, 6.084, 3.855], [2.165, 6.316, 8.767], [10.253, 4.797, 7.866], [5.089, 10.092, 0.206]], "Ge": [[3.441, 1.647, 7.274], [0.808, 10.512, 7.647], [6.956, 8.636, 2.808], [10.632, 7.899, 6.961], [9.188, 2.118, 7.333], [10.495, 2.112, 10.339], [3.666, 4.578, 2.013], [3.312, 7.493, 0.33], [5.197, 8.866, 5.391], [0.377, 7.843, 1.007]], "O": [[7.407, 4.553, 1.933], [7.5, 2.064, 7.914], [1.026, 4.974, 8.952], [3.073, 1.906, 5.413], [7.62, 0.415, 5.88], [10.216, 0.851, 6.729], [10.362, 6.725, 2.181], [3.644, 7.347, 9.226], [8.193, 9.696, 3.484], [6.406, 3.726, 9.787], [1.122, 9.236, 1.613], [4.058, 8.843, 0.982], [6.346, 2.46, 1.348], [5.366, 2.062, 3.853], [1.574, 7.275, 10.443], [8.757, 1.85, 3.054], [6.292, 0.79, 10.111], [8.343, 10.055, 8.562], [4.996, 4.779, 3.025], [9.767, 6.626, 8.08], [7.635, 7.327, 1.964], [6.223, 8.822, 6.89], [0.177, 9.062, 8.498], [1.649, 5.478, 4.004], [4.076, 0.909, 0.51], [2.504, 0.184, 7.728], [6.311, 9.876, 1.657], [2.593, 3.363, 2.764], [9.991, 3.082, 8.553], [0.144, 10.599, 3.832], [4.762, 10.264, 4.579], [0.055, 0.625, 9.374], [8.159, 4.913, 7.696], [3.915, 8.109, 6.368], [8.882, 8.305, 6.312], [0.169, 2.87, 4.118], [1.514, 2.756, 10.238], [5.213, 9.39, 9.145], [9.022, 10.516, 0.601], [3.168, 6.127, 1.402], [0.48, 1.571, 1.406], [0.264, 4.536, 6.257], [3.935, 2.405, 8.9], [3.34, 5.177, 5.782], [5.574, 6.395, 7.422], [8.872, 2.532, 0.268], [3.904, 3.493, 0.598], [3.437, 5.011, 8.508], [9.255, 5.131, 3.633], [2.43, 8.437, 3.976], [6.068, 7.911, 4.192], [2.09, 2.915, 7.295], [0.583, 9.438, 6.144], [9.675, 8.122, 10.558], [5.693, 3.745, 6.848], [7.2, 3.593, 4.294], [0.198, 7.166, 5.218], [7.435, 7.385, 9.06], [2.673, 0.594, 2.957], [5.124, 1.063, 6.896], [1.629, 7.153, 7.294], [8.691, 2.869, 5.864], [8.819, 5.403, 0.157]], "Zr": [[2.351, 7.006, 5.294], [6.586, 0.01, 8.167], [9.226, 10.042, 5.202], [1.76, 3.704, 5.25], [7.573, 6.912, 7.243], [6.535, 2.17, 5.586], [7.707, 0.851, 1.513], [2.56, 1.922, 1.29]]}}, "structure_relaxed_by_dft": {"cubic_cell_side_angstrom": 10.614, "positions_angstrom": {"Al": [[8.977, 3.408, 4.174], [6.876, 3.743, 8.113], [3.936, 1.066, 4.112], [2.387, 3.614, 8.893], [8.849, 6.75, 9.722], [6.17, 3.557, 2.866], [8.546, 5.841, 2.008], [5.146, 2.353, 10.403], [9.593, 9.787, 9.712], [1.653, 9.74, 3.181], [4.471, 5.006, 7.071], [7.633, 3.867, 0.381], [10.451, 1.481, 3.037], [4.824, 7.994, 8.004], [0.044, 6.052, 3.818], [2.158, 6.3, 8.751], [10.219, 4.781, 7.844], [5.083, 10.075, 0.199]], "Ge": [[3.441, 1.643, 7.263], [0.832, 10.469, 7.636], [6.924, 8.606, 2.781], [10.603, 7.86, 6.942], [9.167, 2.093, 7.316], [10.457, 2.119, 10.299], [3.611, 4.583, 2.055], [3.309, 7.484, 0.33], [5.181, 8.84, 5.359], [0.377, 7.825, 0.988]], "O": [[7.335, 4.582, 1.928], [7.479, 2.056, 7.905], [1.018, 4.959, 8.932], [3.081, 1.903, 5.4], [7.605, 0.408, 5.881], [10.213, 0.844, 6.708], [10.326, 6.717, 2.164], [3.643, 7.331, 9.197], [8.163, 9.632, 3.502], [6.359, 3.732, 9.756], [1.137, 9.222, 1.579], [4.058, 8.829, 0.993], [6.321, 2.493, 1.341], [5.357, 2.076, 3.825], [1.571, 7.239, 10.398], [8.709, 1.835, 3.054], [6.284, 0.804, 10.088], [8.345, 10.045, 8.537], [4.941, 4.781, 3.077], [9.726, 6.599, 8.068], [7.615, 7.311, 1.921], [6.213, 8.795, 6.863], [0.188, 9.019, 8.481], [1.661, 5.455, 3.963], [4.066, 0.915, 0.514], [2.534, 0.16, 7.723], [6.294, 9.859, 1.641], [2.576, 3.323, 2.805], [9.961, 3.066, 8.545], [0.145, 10.544, 3.809], [4.805, 10.262, 4.547], [0.089, 0.618, 9.355], [8.139, 4.881, 7.673], [3.894, 8.105, 6.348], [8.849, 8.274, 6.301], [0.162, 2.831, 4.115], [1.51, 2.774, 10.227], [5.211, 9.368, 9.118], [9.013, 10.482, 0.609], [3.145, 6.138, 1.426], [0.464, 1.573, 1.403], [0.257, 4.531, 6.228], [3.925, 2.413, 8.886], [3.322, 5.152, 5.771], [5.546, 6.379, 7.377], [8.82, 2.525, 0.267], [3.876, 3.505, 0.624], [3.428, 5.0, 8.487], [9.258, 5.072, 3.558], [2.445, 8.404, 3.942], [6.025, 7.867, 4.152], [2.068, 2.891, 7.287], [0.61, 9.396, 6.124], [9.635, 8.099, 10.517], [5.67, 3.725, 6.83], [7.182, 3.62, 4.294], [0.187, 7.131, 5.186], [7.387, 7.359, 9.03], [2.664, 0.591, 2.955], [5.125, 1.062, 6.886], [1.627, 7.11, 7.27], [8.661, 2.846, 5.849], [8.786, 5.371, 0.153]], "Zr": [[2.349, 6.983, 5.274], [6.578, 0.008, 8.129], [9.212, 9.999, 5.194], [1.76, 3.68, 5.231], [7.547, 6.877, 7.206], [6.528, 2.166, 5.558], [7.669, 0.867, 1.473], [2.542, 1.921, 1.291]]}}, "run_times": ["melt and quench on the learned potential PET-MAD-S 1.6 (with VASP's single points, to correct its pressure), 6 runs (96 to 99 atoms): 5,191 to 9,229 s each on 4 vCPUs (AMD EPYC).", "r²SCAN+rVV10 relaxation in VASP, 6 runs (96 to 99 atoms): 444 to 2,348 s each on 16 vCPUs (AMD EPYC).", "r²SCAN response to a field in VASP, 4 runs (96 to 99 atoms): 1,039 to 2,196 s each on 16 vCPUs (AMD EPYC, Intel Xeon).", "r²SCAN+rVV10 force constants in VASP, 4 runs (96 to 99 atoms): 866 to 1,300 s each on 16 vCPUs (AMD EPYC).", "r²SCAN+rVV10 elastic constants in VASP, 6 runs (96 to 99 atoms): 1,178 to 1,959 s each on 16 vCPUs (AMD EPYC, Intel Xeon).", "HSE06 levels in VASP, 4 runs (96 to 99 atoms): 134 to 249 s each on 16 vCPUs (AMD EPYC, Intel Xeon).", "r²SCAN optical spectrum in VASP, 4 runs (96 to 99 atoms): 664 to 1,166 s each on 16 vCPUs (AMD EPYC, Intel Xeon)."]}